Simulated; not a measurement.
{"formula": "CsBr", "space_group": "Pm-3m", "property": "the thermal expansion, the Grüneisen parameter, and the volume and bulk modulus when warm", "method": {"name": "quasi-harmonic phonons, starting from the crystal as relaxed in r²SCAN+rVV10", "program": "The DFT code; the learned potential PET-OMAD; the learned potential PET-MAD; the learned potential PET-OMat", "settings": {"functional": "PBEsol", "axes": false}, "run_in": "PBEsol", "by_quantity": ["bulk modulus: PBEsol, Reuss's bound at 300 K, on the crystal relaxed again in that", "Grüneisen parameter, linear thermal expansion: PBEsol, quasi-harmonic to first order, at 300 K, on the crystal relaxed again in that", "heat capacity: PBEsol, quasi-harmonic to first order, at constant pressure, with the electrons' part, if any, at 300 K, on the crystal relaxed again in that"], "in_general": "Phonons at a few wavevectors are calculated with the crystal pulled and pushed, after relaxing it in the chosen functional. Grüneisen's relation gives the expansion, at the volume of 0 K. Further anharmonicity and magnetic disorder are left out. For 50 simple crystals at 300 K, PBEsol and r²SCAN were typically 5–10% off measurement, and one time in ten a quarter off (Adachi, 2009; Corruccini and Gniewek, 1961; others). The DFT code gives the forces and stresses. Our own scripts take the compliance and the phonons by finite differences, and sum over the modes. Learned potentials, on structures that they relaxed, usually guide the choice of wavevectors and swelling.", "caveats": ["Learned potentials only chose its wavevectors and screened its stability.", "Here the full approximation takes each frequency as a straight line in the strain. In our test on seven cubic crystals, a fifth to a third of its rise over the first-order value came from that simplification.", "This first-order formula was chosen here over the full quasi-harmonic one because it matched measured expansions better, and this crystal may have been among those compared."]}, "caution": "Some of these results are doubtful; see the notes after them.", "structure": {"cell": {"a": 4.261}, "sites": [["Cs", "1a", 0, 0, 0], ["Br", "1b", 0.5, 0.5, 0.5]], "relaxed_in": "r²SCAN+rVV10", "starting_structure": "a measured one from the Crystallography Open Database"}, "values": {"mean_linear_thermal_expansion_at_300_K_by_PBEsol_in_10⁻⁶/K": 52.8, "mean_linear_thermal_expansion_from_300_to_1000_K_by_PBEsol_in_10⁻⁶/K": null, "mean_Grüneisen_parameter_at_300_K_by_PBEsol": 2.27, "thermal_pressure_coefficient_at_300_K_by_PBEsol_in_MPa/K": 2.43, "Reuss_bulk_modulus_at_300_K_by_PBEsol_in_GPa": "12.4 (and 15.8 at 0 K without vibrations)", "heat_capacity_at_constant_pressure_at_300_K_by_PBEsol_in_J/(K·mol_of_atoms)": 27.4, "volume_at_300_K_with_vibrations_by_PBEsol_in_Å³_per_atom": "40.06 (and 38.18 without them)", "mean_linear_thermal_expansion_at_300_K_in_the_full_quasi-harmonic_approximation_by_PBEsol_in_10⁻⁶/K": null, "share_of_the_positive_part_of_the_expansion_at_300_K_that_modes_with_a_negative_Grüneisen_parameter_cancel_by_PBEsol_in_%": 0}, "notes_on_the_results": {"notes": ["Thermal expansion, quasi-harmonic to first order, in the DFT code with PBEsol, after relaxing the crystal again in that method, to 38.18 Å³ per atom. The phonons are frozen waves at 5 special wavevectors, in supercells of up to 8 atoms, with the crystal pulled and pushed by up to 0.8%. The wavevectors were chosen by the learned potentials PET-OMAD and PET-MAD, which give 53.9 and 47.6 × 10⁻⁶/K for the mean coefficient, on structures that the potentials relaxed and DFT didn't. In our tests such a set typically missed a denser one's mean coefficient by 1%, and one time in ten by 4%.", "At 300 K the mean linear coefficient is 52.8 × 10⁻⁶/K. The mean coefficient is 50.0 at 100 K and 52.3 at 200 K. By 400 K its mean length has changed by over 1.7%, beyond which this first-order theory isn't trusted. At face value, and if the crystal stays solid, it gives 53.0 at 400 K, 53.0 at 500 K, 53.1 at 700 K, 53.1 at 1000 K, 53.2 at 1300 K and an average of 53.1 from 300 to 1000 K, which isn't counted as a result. The modes and the stiffness are kept as at 0 K, so a real crystal's coefficient usually rises further when hot.", "At 300 K the coefficient is the mean Grüneisen parameter, 2.27, times the heat capacity, 1.07 J/(K cm³), over three times the bulk modulus, 15.4 GPa by Reuss's bound, all at the volume that zero-point motion gives at 0 K. The first two multiply to the thermal pressure coefficient, by which the pressure rises at fixed volume: 2.43 MPa/K. The full quasi-harmonic approximation, which lets the crystal soften as it swells, gives 110 × 10⁻⁶/K, which differs by over 15%, and so isn't counted as a result. In our test on alkali halides it was, in PBEsol, 30 to 60% above measurement, and in r²SCAN 10 to 25%, while the first-order value was within 10% in both. Here the full approximation takes each frequency as a straight line in the strain. In our test on seven cubic crystals, a fifth to a third of its rise over the first-order value came from that simplification.", "The lowest third of the modes, at 40 cm⁻¹ on average and with 87% of their kinetic energy on Cs, have a Grüneisen parameter of 2.34, and add 18.2 × 10⁻⁶/K to the mean coefficient. For the middle third (59 cm⁻¹, 59% on Br) those are 2.15 and 16.7, and for the highest (79 cm⁻¹, 78% on Br) 2.32 and 17.9. In our test, a finer set of wavevectors typically moved such a parameter by under 0.1, but by up to 0.4, and a frequency by up to 6%. No mode at these wavevectors has a negative Grüneisen parameter.", "Zero-point motion changes the static crystal's volume by +0.66%, and warming to 300 K by a further +4.24%, which makes 40.06 Å³ per atom. That takes the bulk modulus from the static crystal's 15.8 GPa to 12.4. The heat capacity at 300 K is 24.8 J/(K·mol of atoms) at constant volume, and 27.4 at constant pressure.", "The calculated modes' frequencies follow, in cm⁻¹ at the volume of 0 K, with each one's Grüneisen parameter under an even pressure in brackets. At q = (1/4, 0, 0), which stands for 12.5% of the zone: 2 × 25 (3.46), 47 (1.34), 2 × 64 (3.19), 103 (1.39). At q = (1/4, 1/4, 0), which stands for 25.0% of the zone: 30 (3.64), 37 (0.14), 56 (2.47), 60 (3.25), 74 (2.95), 88 (1.26). At q = (1/2, 1/4, 0), which stands for 25.0% of the zone: 36 (3.72), 48 (1.73), 55 (3.34), 60 (0.73), 73 (2.83), 84 (1.92). At q = (1/2, 1/4, 1/4), which stands for 25.0% of the zone: 47 (1.62), 48 (2.49), 56 (0.69), 68 (2.47), 70 (3.02), 80 (2.15). At q = (1/2, 1/2, 1/4), which stands for 12.5% of the zone: 47 (2.50), 2 × 53 (1.06), 67 (2.49), 2 × 78 (2.51). Here q is in the reciprocal axes of the conventional cell.", "In DFT the crystal is stable at the wavevectors that were calculated, near the volume that zero-point motion gives it, and hasn't been tested elsewhere. It is stable throughout the zone in the learned potentials PET-OMAD, PET-MAD and PET-OMat, on structures that the potentials relaxed and DFT didn't. Left out are defects, melting and other changes of phase, and any anharmonicity beyond the modes' shift with strain."], "on_the_method": {"caveats": ["The wavevectors were chosen by the learned potentials PET-OMAD and PET-MAD, which give 53.9 and 47.6 × 10⁻⁶/K for the mean coefficient, on structures that the potentials relaxed and DFT didn't. In our tests such a set typically missed a denser one's mean coefficient by 1%, and one time in ten by 4%.", "The full quasi-harmonic approximation, which lets the crystal soften as it swells and here, as a simplification, takes each frequency as a straight line in the strain, gives 110 × 10⁻⁶/K, which differs by over 15%, and so isn't counted as a result. In our test on alkali halides it was, in PBEsol, 30 to 60% above measurement, and in r²SCAN 10 to 25%, while the first-order value was within 10% in both.", "For the middle third (59 cm⁻¹, 59% on Br) those are 2.15 and 16.7, and for the highest (79 cm⁻¹, 78% on Br) 2.32 and 17.9. In our test, a finer set of wavevectors typically moved such a parameter by under 0.1, but by up to 0.4, and a frequency by up to 6%."]}}, "run_times": {"this_calculation": ["PBEsol single point, 17 runs: from 1 s (2 atoms, 108 k-points) to 7 s (8 atoms, 48 k-points) on 4 vCPUs (Intel Xeon), summing to 54 s.", "PBEsol relaxation, 2 runs (2 atoms): 1 s (108 k-points, 4 steps) and 2 s (500 k-points, 3 steps) on 4 vCPUs (Intel Xeon).", "The learned potential PET-OMAD, relaxation, and quasi-harmonic phonons in supercells (2-atom unit cell): 21 s on 4 vCPUs (AMD EPYC).", "The learned potential PET-MAD, relaxation, and quasi-harmonic phonons in supercells (2-atom unit cell): 25 s on 4 vCPUs (AMD EPYC).", "The learned potential PET-OMat, relaxation, and quasi-harmonic phonons in supercells (2-atom unit cell): 23 s on 4 vCPUs (AMD EPYC).", "Together these used 8.4 vCPU-minutes."]}}